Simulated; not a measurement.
{"formula": "La2O2(CN2)", "space_group": "P-3m1", "property": "Seebeck coefficient against doping and temperature", "of": {"carriers": "electrons"}, "method": {"name": "Boltzmann equation at a constant relaxation time, on HSE06's bands with spin–orbit coupling, as our own script fitted them to its levels and r²SCAN's", "program": "The DFT code and BoltzTraP2 26.3.1", "known_error": "In our only tests with gaps over 1 eV in r²SCAN, on three oxides and TiCoSb, whose gaps reach 2.2 eV, it fell short of all 14 measured coefficients, typically by a third. Our checks add no k-points between the lines that a note describes, so a value can occasionally be off by several times what they show, above all where many bands cross near an edge, as in a supercell."}, "notes": ["Each mass is that of one parabolic band with as many electrons and the same conductivity or Seebeck coefficient.", "The values without an axis are for grains of all orientations side by side.", "While one sign of carrier conducts, the coefficient depends on how the relaxation time changes with energy, and not on its length. The second set of values has scattering in proportion to the density of states, which in doped crystals missed measurements by more, nearly always falling short, and sometimes had the wrong sign.", "The highest power factor is sought among the dopings of 10¹⁷ to 10²¹ per cm³ that give the coefficient the carriers' own sign, and leave the Fermi level within 0.5 eV of the gap.", "Doping only moves the Fermi level in the static crystal's bands, which is crude at 10²¹ per cm³. Phonon drag and polarons are left out, and whether the crystal can be so doped or so heated isn't calculated.", "The remaining notes are on the crystal's structure and ground state.", "The gap in r²SCAN is typically 20 to 30% too narrow, by our tests."], "values": {"net_doping_per_cm3": [1e+18, 1e+19, 1e+20, 1e+21], "seebeck_coefficient_microvolt_per_K": {"300 K": [-622, -425, -240, -84], "600 K": [-717, -518, -322, -137], "900 K": [-759, -561, -363, -170]}, "seebeck_coefficient_with_scattering_by_density_of_states_microvolt_per_K": {"300 K": [-502, -308, -145, -60], "600 K": [-642, -444, -254, -96], "900 K": [-703, -505, -309, -126]}, "seebeck_coefficient_by_axis_microvolt_per_K": {"a": {"300 K": [-629, -432, -245, -86], "600 K": [-719, -521, -324, -136], "900 K": [-758, -559, -362, -166]}, "c": {"300 K": [-563, -367, -183, -40], "600 K": [-680, -482, -289, -147], "900 K": [-783, -585, -391, -231]}}, "conductivity_over_relaxation_time_1e18_per_ohm_m_s": {"300 K": [0.023, 0.23, 2.2, 18], "600 K": [0.019, 0.19, 1.8, 16], "900 K": [0.015, 0.15, 1.5, 14]}, "conductivity_over_relaxation_time_by_axis_1e18_per_ohm_m_s": {"a": {"300 K": [0.031, 0.31, 3.0, 26], "600 K": [0.026, 0.26, 2.6, 23], "900 K": [0.022, 0.22, 2.2, 19]}, "c": {"300 K": [0.0069, 0.068, 0.57, 2.5], "600 K": [0.0036, 0.036, 0.34, 2.3], "900 K": [0.0029, 0.029, 0.28, 2.5]}}, "fermi_level_above_the_conduction_band_bottom_eV": {"300 K": [-0.11, -0.05, 0.02, 0.12], "600 K": [-0.29, -0.17, -0.05, 0.1], "900 K": [-0.5, -0.32, -0.14, 0.06]}, "conductivity_mass_in_electron_masses": {"300 K": [1.2, 1.2, 1.3, 1.5], "600 K": [1.5, 1.5, 1.5, 1.7], "900 K": [1.8, 1.8, 1.8, 2.0]}, "seebeck_mass_in_electron_masses": {"300 K": [2.7, 2.7, 2.9, 2.9], "600 K": [2.8, 2.8, 2.8, 2.7], "900 K": [2.6, 2.6, 2.6, 2.5]}, "highest_power_factor_over_relaxation_time_1e10_W_per_m_K2_s": {"300 K": 16, "600 K": 32, "900 K": 40}, "doping_at_that_power_factor_per_cm3": {"300 K": 4e+20, "600 K": 7e+20, "900 K": 9e+20}, "seebeck_coefficient_at_that_power_factor_microvolt_per_K": {"300 K": -144, "600 K": -169, "900 K": -183}, "gap_of_these_bands_eV": 5.04}, "structure": {"cell": {"a": 3.999, "c": 8.404}, "sites": [["La", "2d", "1/3", "2/3", 0.3173], ["C", "1a", 0, 0, 0], ["O", "2d", "1/3", "2/3", 0.6034], ["N", "2c", 0, 0, 0.1462]], "relaxed_in": "r²SCAN", "starting_structure": "a calculated one, made by putting other elements into a structure from the Materials Project or the Crystallography Open Database and relaxing it with the learned potential PET-OMat"}, "ground_state": {"method": "r²SCAN", "program": "dft", "energy_above_hull_meV_per_atom": 0, "magnetic_order": "none"}, "notes_on_the_results": {"notes": ["The bands are r²SCAN's, corrected by a fit to HSE06's own levels at 77 k-points. Near the edges the fit misses a point that is left out of it by about 6 meV, on average.", "The bands have a gap of 5.04 eV, against a gap of 4.07 eV in r²SCAN with spin–orbit coupling. HSE06 places f bands only roughly, so these results would be unreliable if the narrow f bands of La lay near a band edge, which this calculation doesn't tell.", "Within 0.3 eV of their bottom, the conduction bands have minima at Γ (one valley) and at K (2 valleys, 0.03 eV higher). Valleys with a barrier of under 15 meV between them count as one. Where two bands cross, the interpolation can make the crossing look like a valley.", "The sums count the calculated bands' states within 1.2 eV of the band edges, with BoltzTraP2's limit on the Fermi function's argument (fd._FD_XMAX) set to 60. For the second set, our script finds the mean squared velocity at each energy in bins of 0.005 meV, on up to eight randomly shifted k-meshes.", "BoltzTraP2 interpolated the bands from 1,344 k-points that symmetry leaves distinct, and misses further points near the edges by about 1 meV. The crystal's lattice planes lie up to 8.4 Å apart, so each k-point near a band edge was put on a line of 16 across the zone, at right angles to those planes. As a check, the sums were repeated with lines of half as many, and with a Fourier series that is smoother from one line to the next, each time with other random shifts. That changes the given tables of Seebeck coefficients and conductivities by 1% or less, with a coefficient's size taken as at least 86 μV/K and at most 500."]}, "run_times": {"this_property": ["r²SCAN+SOC single point with band energies, 2 runs (7 atoms, 108 k-points): 10 s (bands at 54 k-points) and 13 s (bands at 169 k-points) on 16 vCPUs (AMD EPYC).", "r²SCAN+SOC single point with band energies, 2 runs (7 atoms, 108 k-points): 10 s (bands at 16 k-points) and 11 s (bands at 12 k-points) on 4 vCPUs (AMD EPYC).", "Gaussian-process model of a hybrid's correction to the bands, 4 runs: 1 to 2 s each on 4 vCPUs (Intel Xeon), summing to 7 s.", "HSE06+SOC single point with band energies, 3 runs (7 atoms, 75 k-points, light settings): from 56 s to 63 s (both of those: bands at 20 k-points) on 16 vCPUs (AMD EPYC), summing to 3.0 min.", "r²SCAN+SOC single point with band energies, 6 runs (7 atoms, 108 k-points): from 11 s (bands at 191 k-points) to 14 s (bands at 192 k-points) on 16 vCPUs (Intel Xeon), summing to 75 s.", "BoltzTraP2, band interpolation and Boltzmann transport, 3 runs (7 atoms, 5 bands): from 14 s (680 irreducible k-points) to 21 s (1,344 irreducible k-points) on 4 vCPUs (AMD EPYC), summing to 56 s.", "BoltzTraP2, band interpolation and search for valleys (7 atoms, 5 bands, 203 irreducible k-points): 3 s on 4 vCPUs (AMD EPYC).", "Together these used 79 vCPU-minutes."]}}